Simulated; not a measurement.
{"material": "amorphous Al₆₇B₃₃ oxide", "family": "silicate glasses and oxynitrides", "design": {"base": "Al", "second": "B", "second_percent": 33, "third": null, "third_percent": 0, "fourth": null, "fourth_percent": 0, "nitrogen": 0}, "nominal_atomic_percent": {"Al": 26.8, "B": 13.2, "O": 60.0}, "method": "One cell of this glass, which learned potentials quenched from the melt and DFT then relaxed. One cell's values scatter about the glass's. Springs kept the hot anions from pairing. So fast a quench leaves more disorder than a real glass has, and the composition may really crystallise or unmix. VASP then calculated the cells in r²SCAN+rVV10 at one k-point, without spin. A cell counts as relaxed if no force is over 0.15 eV/Å. A learned potential proposes how the ions follow a strain or a field, and directions in which it slides are pinned. That can leave one cell's modulus a fifth too high. The moduli are Voigt's averages, an upper bound. Neighbours are counted within 1.32 times the cation's usual distance to its three nearest anions, and their means are over the cations. The mean bond length averages each kind of bond's median. The formation energy is from the elements' crystals and molecules, whose runs had their own cutoff and k-meshes, with no correction. The electrons' responses are plain r²SCAN's. The spectrum is of independent electrons on a finer mesh, with the empty bands raised by HSE06's shift. Tauc's line is fitted where α is 30,000 to 200,000 per cm, and no gap is given where it ends well below the cells' lowest transitions. The index is at 633 nm, from ε∞ in a finite field, with that spectrum's dispersion.", "check_against_measurements": {"summary": "Against measurements on dense films and bulk glasses of oxides and oxynitrides, this method's mean error, and its root-mean-square error in a change, were: density 1% low and 5% (45 cases); Young's modulus 18% low and 21% (29 cases); index 1% high and 3% (34 cases); dielectric constant κ 3% low and 37% (76 cases); Tauc gap 13% low and 23% (31 cases, and 1 with no value). Over amorphous materials of all sorts, they were 1% high and 2% for 50 bond lengths, and 1% high and 13% for 53 coordination numbers. No formation energy or thermal conductivity was compared.", "properties": {"density": {"bar": "met", "least_change_taken_as_resolved": "12%"}, "Young's modulus": {"bar": "missed, with an error in a change of 21% (23% among films), against a bar of 11% and 64% for predicting no change", "least_change_taken_as_resolved": "26%"}, "refractive index": {"bar": "missed, with an error in a change of 4.1% among films, against a bar of 3.5% and 19% for predicting no change", "least_change_taken_as_resolved": "7%"}, "dielectric constant κ": {"bar": "missed, with an error in a change of 37% (45% among films), against a bar of 15% and 90% for predicting no change", "least_change_taken_as_resolved": "45%"}, "Tauc gap": {"bar": "missed, with an error in a change of 23%, against a bar of 9% and 39% for predicting no change", "least_change_taken_as_resolved": "26%"}, "mean bond length": {"bar": "missed, with an error in a change of 2.7% among films, against a bar of 2% and 22% for predicting no change", "least_change_taken_as_resolved": "4%"}, "mean coordination number": {"bar": "missed, with an error in a change of 13% (15% among films), against a bar of 10% and 69% for predicting no change", "least_change_taken_as_resolved": "17%"}}}, "atoms_in_the_cell": {"Al": 27, "B": 13, "O": 60}, "density_g_per_cm3": 2.727, "youngs_modulus_gpa": 113.547, "mean_coordination": 4.15, "mean_bond_length_angstrom": 1.716, "formation_energy_ev_per_atom": -2.987, "bulk_modulus_gpa": 70.111, "shear_modulus_gpa": 46.155, "failures": [], "structure_from_the_learned_potential": {"cubic_cell_side_angstrom": 10.368, "positions_angstrom": {"Al": [[4.955, 1.502, 5.916], [3.33, 8.401, 4.328], [3.354, 3.197, 8.715], [8.589, 2.876, 3.88], [1.305, 9.969, 10.113], [7.263, 4.505, 1.826], [5.895, 4.442, 6.868], [4.097, 8.467, 10.312], [5.781, 3.395, 9.569], [0.413, 0.157, 2.878], [3.757, 3.168, 1.651], [9.259, 9.692, 8.212], [8.261, 8.227, 2.962], [2.712, 5.733, 7.061], [3.22, 0.163, 2.025], [9.594, 5.734, 1.054], [5.49, 7.126, 6.15], [6.022, 1.533, 1.014], [9.608, 5.432, 3.917], [2.694, 0.396, 7.112], [6.703, 8.345, 8.78], [10.128, 4.535, 6.457], [5.928, 0.325, 8.426], [7.479, 0.103, 5.511], [0.699, 4.477, 9.134], [5.814, 9.266, 3.715], [0.641, 1.821, 8.327]], "B": [[5.602, 3.523, 3.947], [7.953, 6.219, 5.281], [10.247, 0.319, 5.876], [0.222, 7.025, 7.862], [8.352, 0.615, 2.295], [7.346, 5.695, 9.615], [2.645, 0.598, 4.689], [2.404, 8.119, 8.335], [5.831, 7.139, 1.762], [0.312, 8.243, 1.56], [1.639, 6.032, 4.74], [1.264, 2.304, 0.838], [7.492, 2.335, 6.405]], "O": [[4.677, 7.373, 1.119], [4.469, 5.781, 6.772], [9.814, 8.069, 7.993], [4.577, 3.714, 3.107], [3.174, 1.574, 5.479], [4.492, 0.426, 7.319], [1.649, 7.223, 7.527], [6.49, 3.239, 0.897], [7.523, 3.568, 6.861], [9.111, 1.717, 2.653], [2.64, 9.722, 5.346], [5.001, 7.979, 4.741], [0.852, 0.832, 6.713], [2.183, 0.758, 3.401], [4.369, 1.452, 1.641], [1.036, 8.849, 2.56], [10.28, 5.709, 7.979], [5.993, 1.586, 9.622], [2.356, 4.581, 8.351], [5.771, 0.383, 4.786], [9.075, 9.821, 2.29], [8.155, 5.101, 0.194], [9.734, 3.834, 4.781], [2.957, 9.712, 0.481], [2.446, 1.741, 8.348], [7.025, 0.621, 2.055], [0.497, 8.507, 0.258], [7.583, 9.182, 4.338], [10.358, 3.33, 7.734], [6.305, 5.908, 1.944], [2.113, 9.452, 8.346], [6.741, 5.887, 5.821], [0.792, 2.775, 9.995], [6.752, 1.255, 6.937], [9.154, 5.914, 5.812], [0.608, 5.44, 0.176], [4.905, 3.272, 7.865], [3.36, 7.524, 9.021], [0.827, 6.024, 3.691], [9.571, 7.353, 1.888], [4.101, 3.537, 10.295], [4.087, 9.375, 3.02], [5.416, 3.236, 5.317], [10.319, 0.218, 4.57], [7.624, 9.846, 8.728], [8.169, 6.658, 3.976], [2.639, 6.924, 4.925], [9.014, 4.657, 2.416], [10.339, 0.37, 9.12], [7.395, 7.021, 9.55], [6.56, 8.232, 2.314], [1.484, 5.153, 5.849], [6.239, 8.281, 7.137], [6.947, 3.625, 3.488], [8.066, 1.845, 5.229], [1.059, 0.908, 1.139], [2.026, 3.032, 1.661], [9.063, 10.255, 6.52], [5.403, 9.296, 9.526], [6.489, 4.902, 8.877]]}}, "structure_relaxed_by_dft": {"cubic_cell_side_angstrom": 10.366, "positions_angstrom": {"Al": [[4.96, 1.507, 5.915], [3.334, 8.397, 4.332], [3.347, 3.194, 8.717], [8.599, 2.884, 3.865], [1.308, 9.958, 10.103], [7.258, 4.503, 1.829], [5.897, 4.443, 6.881], [4.1, 8.464, 10.309], [5.771, 3.396, 9.567], [0.418, 0.154, 2.867], [3.746, 3.171, 1.659], [9.254, 9.689, 8.201], [8.259, 8.228, 2.958], [2.708, 5.725, 7.069], [3.227, 0.161, 2.023], [9.595, 5.72, 1.063], [5.48, 7.118, 6.153], [6.014, 1.538, 1.009], [9.605, 5.438, 3.931], [2.697, 0.398, 7.108], [6.703, 8.349, 8.782], [10.12, 4.525, 6.46], [5.929, 0.333, 8.418], [7.483, 0.115, 5.506], [0.688, 4.468, 9.137], [5.813, 9.265, 3.72], [0.638, 1.817, 8.32]], "B": [[5.603, 3.526, 3.947], [7.949, 6.23, 5.292], [10.251, 0.322, 5.863], [0.209, 7.019, 7.867], [8.353, 0.619, 2.281], [7.343, 5.693, 9.616], [2.649, 0.604, 4.684], [2.407, 8.114, 8.329], [5.829, 7.138, 1.771], [0.319, 8.228, 1.55], [1.642, 6.028, 4.741], [1.25, 2.296, 0.842], [7.501, 2.342, 6.396]], "O": [[4.678, 7.369, 1.115], [4.464, 5.774, 6.778], [9.802, 8.069, 7.982], [4.579, 3.718, 3.103], [3.181, 1.582, 5.475], [4.494, 0.432, 7.315], [1.643, 7.208, 7.538], [6.479, 3.244, 0.9], [7.531, 3.575, 6.86], [9.115, 1.721, 2.639], [2.645, 9.724, 5.347], [5.004, 7.979, 4.744], [0.86, 0.837, 6.702], [2.19, 0.756, 3.392], [4.365, 1.457, 1.641], [1.036, 8.843, 2.554], [10.262, 5.701, 7.991], [5.994, 1.592, 9.615], [2.344, 4.572, 8.354], [5.774, 0.392, 4.777], [9.074, 9.816, 2.279], [8.154, 5.097, 0.204], [9.735, 3.836, 4.783], [2.957, 9.709, 0.479], [2.442, 1.735, 8.355], [7.025, 0.628, 2.04], [0.508, 8.487, 0.244], [7.589, 9.185, 4.34], [10.344, 3.32, 7.734], [6.318, 5.912, 1.968], [2.118, 9.45, 8.336], [6.735, 5.887, 5.825], [0.777, 2.77, 9.993], [6.756, 1.256, 6.929], [9.151, 5.91, 5.82], [0.613, 5.431, 0.184], [4.897, 3.271, 7.867], [3.371, 7.52, 9.012], [0.831, 6.02, 3.687], [9.564, 7.346, 1.883], [4.089, 3.531, 10.295], [4.088, 9.374, 3.024], [5.423, 3.234, 5.319], [10.319, 0.227, 4.554], [7.621, 9.85, 8.72], [8.178, 6.672, 3.984], [2.643, 6.923, 4.929], [9.008, 4.657, 2.431], [10.34, 0.364, 9.109], [7.383, 7.022, 9.557], [6.555, 8.241, 2.319], [1.479, 5.152, 5.857], [6.237, 8.272, 7.138], [6.952, 3.624, 3.487], [8.071, 1.851, 5.215], [1.047, 0.897, 1.136], [2.017, 3.019, 1.67], [9.064, 10.259, 6.512], [5.402, 9.301, 9.525], [6.489, 4.895, 8.872]]}}, "run_times": ["melt and quench on the learned potential PET-MAD-S 1.6 (with VASP's single points, to correct its pressure), 6 runs (100 atoms): 5,980 to 6,864 s each on 4 vCPUs (AMD EPYC).", "r²SCAN+rVV10 relaxation in VASP, 6 runs (100 atoms): 182 to 390 s each on 16 vCPUs (AMD EPYC, Intel Xeon).", "r²SCAN response to a field in VASP, 4 runs (100 atoms): 573 to 1,222 s each on 16 vCPUs (AMD EPYC, Intel Xeon).", "r²SCAN+rVV10 force constants in VASP, 4 runs (100 atoms): 422 to 550 s each on 16 vCPUs (AMD EPYC).", "r²SCAN+rVV10 elastic constants in VASP, 6 runs (100 atoms): 522 to 1,308 s each on 16 vCPUs (AMD EPYC, Intel Xeon).", "HSE06 levels in VASP, 4 runs (100 atoms): 81 to 898 s each on 16 vCPUs (AMD EPYC, Intel Xeon).", "r²SCAN optical spectrum in VASP, 4 runs (100 atoms): 293 to 679 s each on 16 vCPUs (AMD EPYC)."]}